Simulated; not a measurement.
{"formula": "UPuCl6", "space_group": "R-3", "property": "magnetic ground state among collinear orders", "method": {"name": "r²SCAN+U (U = 1 eV on uranium and 1 eV on Pu)", "program": "dft", "known_error": "Our tests don't give its error for the magnetic order of a compound of Np or Pu, and it can choose the wrong order, or give one to a crystal that really has none."}, "notes": ["The moments are spins alone, and a site's is that within a sphere whose radius is about 0.4 of its atom's shortest bond.", "The values with spin–orbit coupling rest on a further run, with no atom moved and the spins started along c. All the others leave it out. A small change in an actinide's spin doesn't show that the coupling matters little.", "The moments on uranium and plutonium are the spins alone, without the orbital moment, which opposes the spin and is usually as large or larger. The real moments on uranium and plutonium, and their order, may be quite different, or they may vanish. With five 5f electrons plutonium's real moment is about 1 μB at most, and with six it is zero, so a larger spin here doesn't mean a larger real moment.", "In our tests on UO₂, CeO₂ and CeF₃, the gap in r²SCAN+U was about 1 to 3 eV too narrow (against the measured gaps in Chen and Kaltsoyannis, J. Phys. Chem. C 126, 11426, 2022; Lukens et al., Chemical Science, 2023; and Itoh et al., Journal of Luminescence, 2009)."], "caution": "Some of these results are doubtful; see the notes after them.", "values": {"magnetic_order": "ferromagnetic", "kind_of_order_is_decided_in_this_method": true, "net_moment_μB_per_formula_unit": 8.0, "magnetisation_T": 0.37, "site_moments_μB": {"U": 2.7, "Pu": 4.75}, "with_spin_orbit": {"sizes_of_spin_moments_μB": {"U": 2.6, "Pu": 4.59}, "net_spin_moment_μB_per_formula_unit": 7.75}, "without_it_on_the_same_k_points": {"sizes_of_spin_moments_μB": {"U": 2.7, "Pu": 4.75}, "net_spin_moment_μB_per_formula_unit": 8.0}, "list_of_orders": [{"order": "parallel spins", "energy_meV_per_magnetic_atom": 0}, {"order": "spins opposed in none of the Pu–U pairs at 5.03 Å, all at 5.06 Å and none of the U–U pairs at 7.49 Å", "energy_meV_per_magnetic_atom": 2.7}, {"order": "spins opposed in half of the Pu–U pairs at 5.03 Å, none at 5.06 Å and all of the U–U pairs at 7.49 Å", "energy_meV_per_magnetic_atom": 4.4}, {"order": "spins opposed in all of the Pu–U pairs at 5.03 Å, none at 5.06 Å and none of the U–U pairs at 7.49 Å", "energy_meV_per_magnetic_atom": 9.3}, {"order": "Pu opposed to U (spins opposed in all of the Pu–U pairs at 5.03 Å, all at 5.06 Å and none of the U–U pairs at 7.49 Å)", "energy_meV_per_magnetic_atom": 12.7}]}, "structure": {"cell": {"a": 6.718, "c": 19.316}, "sites": [["U", "3a", 0, 0, 0], ["Pu", "3b", 0, 0, 0.5], ["Cl", "18f", -0.0037, 0.3311, 0.75]], "relaxed_in": "r²SCAN+U (U = 1 eV on uranium and 1 eV on Pu)", "starting_structure": "a calculated one from the Alexandria database"}, "ground_state": {"method": "r²SCAN+U", "program": "dft", "energy_above_hull_meV_per_atom": 75}, "notes_on_the_results": {"notes": ["By their coarse meshes of k-points, the list's energies can be several meV off.", "This is the lowest state found from 13 collinear starts. The list's distances and energies, per U or Pu atom, are from rougher runs with fewer k-points, on the structure relaxed from parallel spins. With the full k-points, and relaxed only where that promised a gain, the best other state lies 2.7 meV per U or Pu atom higher. The list leaves out further states, from +4.5 up.", "An order of the f orbitals strains the crystal by up to 0.5%, which is averaged out in the structure that is given. Before that averaging, Pu has 6 Cl (4 at 2.74 and 2 at 2.76 Å).", "The electrons with a U may settle in several states, and this is the lowest that a search found in this cell. The orbitals with a U have less symmetry than the starting structure, and the atoms were free to follow. A run that starts from free atoms' orbitals, with high parallel spins, ends instead in another insulating state. That lies 5 meV per atom above the lowest state that a search of the orbitals finds, with both on a starting guess that a learned potential had relaxed and DFT hadn't."]}}